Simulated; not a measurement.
{"formula": "Sc3AlC4", "space_group": "Immm", "property": "Bader charges", "method": {"name": "r²SCAN, with Bader's analysis of the density", "program": "our DFT code", "known_error": "In our tests on over 100 crystals, our DFT code's and VASP's mean charges of an element differed by 0.01 e in the median, and by about 0.3 e at most, in perchlorates, where our DFT code's match a calculation with all the electrons."}, "notes": ["Sites are numbered by element in the order of the structure's list, and are given only where an element's atoms differ by 0.05 e or more.", "A Bader charge is not an oxidation state: in a salt it's usually smaller, and in an alloy it also counts how the atoms share the space.", "Our own script averages the atoms' charges, and gives any maximum of the density on a bond between two like atoms of a non-metal or metalloid to those atoms.", "Electrons between the atoms, as in an electride, count as an atom's unless the density has a maximum there."], "structure": {"cell": {"a": 3.456, "b": 4.438, "c": 12.057}, "sites": [["Sc", "2a", 0, 0, 0], ["Sc", "4j", 0.5, 0, 0.3107], ["Al", "2c", 0.5, 0.5, 0], ["C", "8l", 0, 0.3362, 0.3731]], "relaxed_in": "r²SCAN", "starting_structure": "a calculated one, made by putting other elements into a structure from the Materials Project or the Crystallography Open Database and relaxing it with the learned potential PET-OMat"}, "values": {"mean_charges_e": {"Sc": 1.62, "Al": 1.67, "C": -1.63}, "charges_of_unlike_sites_e": {"Sc1": 1.57, "Sc2": 1.65}, "mean_basin_volumes_Å3": {"Sc": 9.7, "Al": 7.7, "C": 13.9}}, "ground_state": {"method": "r²SCAN", "program": "our DFT code", "energy_above_hull_meV_per_atom": 13, "magnetic_order": "none"}, "run_times": {"this_property": ["Our DFT code, r²SCAN single point with Bader charges (8 atoms, 960 k-points): 23 s on 4 vCPUs (AMD EPYC)."]}}